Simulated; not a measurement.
{"formula": "C8H24FeGe4N2S10", "space_group": "I-4", "property": "surface energy and band edges", "of": {"face": "(1 0 1)", "terminations": ["S, with FeS (out of FeHS) at 0.62 Å and 2 S at 1.14 Å beneath it as cut", "H (out of FeHS), with H at 0.11 Å, H at 0.33 Å, C at 0.47 Å and H2S at 1.72 Å beneath it as cut"]}, "method": {"name": "r²SCAN+rVV10 on a slab", "program": "dft"}, "notes": ["The cut isn't flat, but goes round some atoms.", "The cut breaks 1.3 Fe–S (2.31 Å) bonds per nm², for the two new faces together.", "The slab's two sides differ, so its energy and stress are their means, and any pair of numbers is in the order of the terminations.", "The slab is bare and stoichiometric. A learned potential (PET-OMat) chose its cut.", "The remaining notes are on the crystal's structure and ground state.", "Without a U, the gap in r²SCAN+rVV10 of a compound with moments on an open d shell can be several times too narrow.", "r²SCAN+rVV10 can choose the wrong magnetic order, or give one to a crystal that really has none."], "caution": "Some of these results are doubtful; see the notes after them.", "structure": {"cell": {"a": 9.368, "c": 14.181}, "sites": [["N", "2a", 0, 0, 0], ["N", "2c", 0, 0.5, 0.25], ["H", "8g", -0.0265, 0.151, 0.1058], ["H", "8g", 0.0702, 0.8539, 0.8966], ["H", "8g", 0.0628, 0.6414, 0.1445], ["H", "8g", 0.1014, 0.6244, 0.3536], ["H", "8g", 0.0501, 0.283, 0.2343], ["H", "8g", 0.2003, 0.9001, 0.9838], ["Fe", "2b", 0, 0, 0.5], ["Ge", "8g", 0.0684, 0.6797, 0.6603], ["C", "8g", 0.0306, 0.3748, 0.1889], ["C", "8g", 0.06, 0.1146, 0.0609], ["S", "4f", 0, 0.5, 0.5653], ["S", "8g", 0.1152, 0.2461, 0.7479], ["S", "8g", 0.146, 0.1592, 0.421]], "relaxed_in": "r²SCAN+rVV10", "starting_structure": "a calculated one from the Materials Project", "slab": {"atoms": 294, "thickness_A": 23.4, "surface_cell": {"a": 9.37, "b": 17.0, "gamma": 90.0}}}, "values": {"mean_surface_energy_J_per_m2": null, "ionisation_energy_eV": null, "electron_affinity_eV": null}, "ground_state": {"method": "r²SCAN+rVV10", "program": "dft", "energy_above_hull_meV_per_atom": 60, "magnetic_order": "antiferromagnetic"}, "notes_on_the_results": {"notes": ["As cut, the slab seems to have an electric field inside, from a polar cut or from charge that passes between its sides, and it wasn't relaxed. Another termination of this face needn't have one. Such a field tilts a slab's levels, and makes its energy depend on its thickness. So its figures are unreliable, and none is given as a value.", "The remaining notes are on the crystal's structure and ground state.", "The spins lie 9.4 Å or more apart and hardly couple, so they would be paramagnetic at all but the lowest temperatures."], "on_the_method": {"known_error": "None applies, since it gives no value."}}, "run_times": {"this_property": ["The learned potential PET-OMat, first guess at the structure, which DFT may not use (98 atoms): 25 s on 4 vCPUs (AMD EPYC).", "The learned potential PET-OMat, screening and relaxations of candidate slabs, 6 runs: from 7 s (at most 96 atoms) to 16 min (at most 200 atoms, 4 faces) on 16 vCPUs, summing to 52 min.", "r²SCAN+rVV10 single point, 17 runs (spin-polarised): from 31 s (98 atoms, 9 k-points, cell with vacuum) to 29 min (196 atoms, 24 k-points, cell with vacuum) on 16 vCPUs, summing to 2.1 h.", "r²SCAN+rVV10 single point, 2 runs (spin-polarised): 8.1 min (98 atoms, 216 k-points) and 24 min (294 atoms, 24 k-points, cell with vacuum) on 32 vCPUs (Intel Xeon).", "r²SCAN+rVV10 relaxation in a fixed cell, 7 runs (spin-polarised, cell with vacuum): from 2.0 min (98 atoms, 4 k-points, 8 steps) to 29 min (196 atoms, 12 k-points, 8 steps) on 16 vCPUs, summing to 76 min.", "HSE06 single point with band energies (98 atoms, 4 k-points, bands at 1 k-point, spin-polarised): 52 s on 32 vCPUs (Intel Xeon).", "r²SCAN+rVV10 single point with band energies (98 atoms, 8 k-points, bands at 1 k-point, spin-polarised): 27 s on 16 vCPUs (Intel Xeon).", "HSE06 single point (98 atoms, 9 k-points, spin-polarised, cell with vacuum): 7.4 min on 16 vCPUs (AMD EPYC).", "Together these used 88 vCPU-hours.", "These runs were for 6 cuts of its faces together."]}}